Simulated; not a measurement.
{"formula": "C14H15NO4", "space_group": "P-1", "property": "orbital make-up of the electronic states", "method": {"name": "r²SCAN+rVV10, with Löwdin's projections of the states", "program": "our DFT code", "known_error": "In our tests on 61 crystals, our DFT code and VASP agreed within 0.05 eV on a centre and 1 point on a share nine times in ten, but another choice of orbitals often changes a share by 10 to 60% of itself, and typically moves a centre by 0.1 eV, or by 0.3 for an early metal's d and 0.7 for a metal's p."}, "notes": ["Our DFT code projects the states on free atoms' orbitals, made orthogonal by Löwdin's method, and our own script averages over energy, so counts and shares are approximate.", "A shell's centre is the mean energy of the middle 80% of its filled states, over all its element's atoms, and its marks are the means around their 10% and 90% points. Its count includes its share of the bonds, so a formally empty shell has one too.", "Energies are from the valence-band top, and states are counted down to −12 eV. A shell may have gaps between its marks, so its centre is a mean and needn't be a level. Weight in a distant band can pull a mark far out, and the centre too.", "The shares of the highest filled and the lowest empty state are means over any states that are degenerate with them. Those within 0.3 eV can differ, since a flatter band nearby can outweigh that state.", "The rest of the states lies in shells that aren't named, such as most elements' outer s, or in no orbital, as between the atoms.", "The remaining notes are on the crystal's structure and ground state.", "In a crystal of molecules, the gap in r²SCAN+rVV10 was typically 35 to 45% narrower than by G₀W₀ in our tests."], "caution": "Some of these results are doubtful; see the notes after them.", "values": {"filled_shells": {"C 2p": {"electrons_per_atom": 2.7, "centre_eV": -5.19, "lower_mark_eV": -9.5, "upper_mark_eV": -1.8}, "H 1s": {"electrons_per_atom": 0.7, "centre_eV": -5.45, "lower_mark_eV": -10.1, "upper_mark_eV": -2.4}, "O 2p": {"electrons_per_atom": 4.6, "centre_eV": -4.58, "lower_mark_eV": -8.9, "upper_mark_eV": -1.3}, "N 2p": {"electrons_per_atom": 3.3, "centre_eV": -5.65, "lower_mark_eV": -11.0, "upper_mark_eV": -1.1}}, "shares_within_0.3_eV_of_the_valence_band_top_percent": {"C 2p": 58, "O 2p": 40, "the rest": 1}, "shares_within_0.3_eV_of_the_conduction_band_bottom_percent": {"C 2p": 71, "O 2p": 26, "the rest": 2}, "shares_of_the_highest_filled_state_percent": {"C 2p": 53, "O 2p": 45, "the rest": 1}, "shares_of_the_lowest_empty_state_percent": {"C 2p": 71, "O 2p": 27, "the rest": 2}}, "structure": {"cell": {"a": 4.958, "b": 5.147, "c": 22.817, "alpha": 94.8, "beta": 97.1, "gamma": 98.63}, "sites": [["C", "2i", -0.0036, 0.3563, 0.1319], ["C", "2i", 0.0557, 0.3186, 0.0736], ["C", "2i", 0.0732, 0.9188, 0.3491], ["C", "2i", 0.0986, 0.2251, 0.236], ["C", "2i", 0.122, 0.216, 0.173], ["C", "2i", 0.1454, 0.8923, 0.4151], ["C", "2i", 0.2336, 0.1482, 0.0592], ["C", "2i", 0.2805, 0.1568, 0.4492], ["C", "2i", 0.3021, 0.0424, 0.1594], ["C", "2i", 0.3304, 0.03, 0.3231], ["C", "2i", 0.3606, 0.0033, 0.1016], ["C", "2i", 0.3968, 0.9388, 0.2154], ["C", "2i", 0.4632, 0.7328, 0.577], ["C", "2i", 0.4703, 0.295, 0.3569], ["H", "2i", 0.0397, 0.1887, 0.5666], ["H", "2i", -0.021, 0.7298, 0.3244], ["H", "2i", 0.0418, 0.5756, 0.96], ["H", "2i", 0.0749, 0.945, 0.6566], ["H", "2i", 0.1346, 0.2973, 0.4466], ["H", "2i", 0.1962, 0.4722, 0.8115], ["H", "2i", 0.2804, 0.1226, 0.0141], ["H", "2i", 0.288, 0.7497, 0.421], ["H", "2i", 0.3118, 0.8665, 0.5709], ["H", "2i", 0.3339, 0.1341, 0.4962], ["H", "2i", 0.3288, 0.4374, 0.3506], ["H", "2i", 0.3445, 0.6324, 0.6621], ["H", "2i", 0.3661, 0.5421, 0.5531], ["H", "2i", 0.3904, 0.2532, 0.8869], ["H", "2i", 0.4747, 0.8883, 0.3252], ["O", "2i", 0.0444, 0.644, 0.7376], ["O", "2i", 0.1751, 0.4751, 0.8536], ["O", "2i", 0.4459, 0.2186, 0.7756], ["O", "2i", 0.4719, 0.157, 0.9178], ["N", "2i", 0.2683, 0.058, 0.2598]], "relaxed_in": "r²SCAN+rVV10", "starting_structure": "a measured one from the Crystallography Open Database"}, "ground_state": {"method": "r²SCAN+rVV10", "program": "our DFT code", "energy_above_hull_meV_per_atom": 153, "magnetic_order": "none"}, "notes_on_the_results": {"notes": ["What a shell has below the lowest energy that is counted, as in the 2s bands of N, O and F, is left out, so its count can be short. That limit may run through a band here, so the marks and centres of H 1s and N 2p may depend on it.", "The remaining notes are on the crystal's structure and ground state.", "Its volume ends 5% smaller than in the measured structure from which it began. The calculation leaves out thermal and zero-point expansion."]}, "run_times": {"this_property": ["Our DFT code, r²SCAN+rVV10 single point with density of states (68 atoms, 75 k-points, 396-point k-mesh for the density of states): 2.5 min on 16 vCPUs (AMD EPYC)."]}}